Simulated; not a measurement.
{"formula": "Sc2TeS2", "space_group": "Immm", "property": "Seebeck coefficient against doping and temperature", "of": {"carriers": "electrons"}, "method": {"name": "Boltzmann equation at a constant relaxation time, on r²SCAN's bands with spin–orbit coupling and without rVV10", "program": "The DFT code and BoltzTraP2 26.3.1", "known_error": "In our tests on 18 doped crystals with gaps under 1 eV in r²SCAN, it missed 76 measured coefficients by 24 μV/K in the median, and nine in ten by under 100."}, "notes": ["BoltzTraP2 interpolated the bands from 301 k-points that symmetry leaves distinct, and misses further points near the edges by about 1 meV.", "Each mass is that of one parabolic band with as many electrons and the same conductivity or Seebeck coefficient. Those are of the electrons alone, and count the undoped crystal's own among them.", "The values without an axis are for grains of all orientations side by side.", "While one sign of carrier conducts, the coefficient depends on how the relaxation time changes with energy, and not on its length. The second set of values has scattering in proportion to the density of states, which in doped crystals missed measurements by more, nearly always falling short, and sometimes had the wrong sign.", "Doping only moves the Fermi level in the static crystal's bands, which is crude at 10²¹ per cm³. Phonon drag and polarons are left out, and whether the crystal can be so doped or so heated isn't calculated.", "The remaining notes are on the crystal's structure and ground state.", "Without spin–orbit coupling, a narrow gap in r²SCAN+rVV10 of a compound of Sb, Te, Hg or Tl can be too wide as well as too narrow."], "caution": "Some of these results are doubtful; see the notes after them.", "values": {"net_doping_per_cm3": [1e+18, 1e+19, 1e+20, 1e+21], "seebeck_coefficient_microvolt_per_K": {"300 K": [-507, -311, -135, -53], "600 K": [-612, -415, -228, -95], "900 K": [-598, -484, -293, -135]}, "seebeck_coefficient_with_scattering_by_density_of_states_microvolt_per_K": {"300 K": [-453, -259, -90, -32], "600 K": [-541, -344, -156, -42], "900 K": [-323, -398, -209, -63]}, "seebeck_coefficient_by_axis_microvolt_per_K": {"a": {"300 K": [-503, -307, -131, -59], "600 K": [-613, -416, -231, -105], "900 K": [-456, -492, -305, -153]}, "b": {"300 K": [-519, -323, -146, -61], "600 K": [-629, -432, -244, -106], "900 K": [-674, -502, -309, -145]}, "c": {"300 K": [-502, -306, -129, -41], "600 K": [-599, -401, -213, -77], "900 K": [-617, -463, -271, -112]}}, "conductivity_over_relaxation_time_1e18_per_ohm_m_s": {"300 K": [0.042, 0.42, 4.1, 31], "600 K": [0.038, 0.38, 3.7, 30], "900 K": [0.037, 0.34, 3.3, 28]}, "conductivity_over_relaxation_time_by_axis_1e18_per_ohm_m_s": {"a": {"300 K": [0.027, 0.27, 2.6, 21], "600 K": [0.024, 0.24, 2.3, 20], "900 K": [0.027, 0.22, 2.2, 20]}, "b": {"300 K": [0.037, 0.37, 3.9, 36], "600 K": [0.038, 0.38, 3.8, 36], "900 K": [0.039, 0.37, 3.7, 35]}, "c": {"300 K": [0.061, 0.61, 5.7, 36], "600 K": [0.052, 0.52, 4.9, 34], "900 K": [0.045, 0.43, 4.1, 30]}}, "undoped_seebeck_coefficient_microvolt_per_K": {"600 K": 278, "900 K": 149}, "undoped_seebeck_coefficient_with_scattering_by_density_of_states_microvolt_per_K": {"600 K": 705, "900 K": 460}, "undoped_seebeck_coefficient_by_axis_microvolt_per_K": {"a": {"600 K": 691, "900 K": 473}, "b": {"600 K": -277, "900 K": -352}, "c": {"600 K": -127, "900 K": -94}}, "undoped_conductivity_over_relaxation_time_1e18_per_ohm_m_s": {"600 K": 0.0004, "900 K": 0.017}, "undoped_conductivity_over_relaxation_time_by_axis_1e18_per_ohm_m_s": {"a": {"600 K": 0.00063, "900 K": 0.027}, "b": {"600 K": 0.00022, "900 K": 0.01}, "c": {"600 K": 0.00034, "900 K": 0.015}}, "undoped_carriers_of_each_sign_per_cm3": {"600 K": 3500000000000000.0, "900 K": 1.9e+17}, "fermi_level_above_the_conduction_band_bottom_eV": {"300 K": [-0.09, -0.03, 0.06, 0.24], "600 K": [-0.23, -0.11, 0.02, 0.23], "900 K": [-0.41, -0.23, -0.04, 0.2]}, "conductivity_mass_in_electron_masses": {"300 K": [0.67, 0.67, 0.7, 0.91], "600 K": [0.74, 0.74, 0.77, 0.94], "900 K": [0.83, 0.83, 0.85, 0.99]}, "seebeck_mass_in_electron_masses": {"300 K": [1.1, 1.1, 1.1, 1.8], "600 K": [1.3, 1.3, 1.3, 1.7], "900 K": [1.4, 1.4, 1.5, 1.8]}, "highest_power_factor_over_relaxation_time_1e10_W_per_m_K2_s": {"300 K": 9.2, "600 K": 28, "900 K": 52}, "doping_at_that_power_factor_per_cm3": {"300 K": 8e+20, "600 K": 8e+20, "900 K": 1e+21}, "seebeck_coefficient_at_that_power_factor_microvolt_per_K": {"300 K": -61, "600 K": -108, "900 K": -135}, "with_a_coefficient_of_at_least_100_microvolt_per_K": {"highest_power_factor_over_relaxation_time_1e10_W_per_m_K2_s": {"300 K": 7.4}, "doping_at_that_power_factor_per_cm3": {"300 K": 1e+20}, "seebeck_coefficient_at_that_power_factor_microvolt_per_K": {"300 K": -125}}, "gap_of_these_bands_eV": 0.98}, "structure": {"cell": {"a": 3.9, "b": 5.079, "c": 12.531}, "sites": [["Sc", "4i", 0, 0, 0.1707], ["Te", "2b", 0, 0.5, 0.5], ["S", "4j", 0.5, 0, 0.3044]], "relaxed_in": "r²SCAN+rVV10", "starting_structure": "a calculated one, made by putting other elements into a structure from the Materials Project or the Crystallography Open Database and relaxing it with the learned potential PET-OMat"}, "ground_state": {"method": "r²SCAN+rVV10", "program": "dft", "energy_above_hull_meV_per_atom": 25, "magnetic_order": "none"}, "notes_on_the_results": {"notes": ["The undoped crystal's own electrons and holes change the coefficient by 10 μV/K or more up to 10¹⁸ per cm³ at 900 K, and the second set's often at heavier doping and lower temperature too. Those values hang on the gap, and on giving electrons and holes the same relaxation time. r²SCAN usually makes a gap too narrow. HSE06 gives these bands a gap of 1.43 eV.", "The bands have a gap of 0.98 eV, against a gap of 1.06 eV without spin–orbit coupling.", "Within 0.3 eV of their bottom, the conduction bands have minima at a point near k = (0.27, 0, 1) (2 valleys). Here k is in the reciprocal axes of the conventional cell. Valleys with a barrier of under 15 meV between them count as one.", "The undoped values hang on the gap, and the coefficient above all on the assumption that electrons and holes have the same relaxation time. At 600 K they hold only for a perfect crystal, since a real one's defects can outnumber so few carriers. At 300 K the gap is too wide for the sums to give them.", "The highest power factor is sought among the dopings of 10¹⁷ to 10²¹ per cm³ that give the coefficient the carriers' own sign, and leave the Fermi level within 0.5 eV of the gap. At 900 K it is still rising at one of those limits. At 300 K its coefficient is under 100 μV/K in size, so the carriers' own conduction of heat would leave a poor thermoelectric."]}, "run_times": {"this_property": ["r²SCAN single point, 2 runs (5 atoms): 5 s (72 k-points) and 12 s (320 k-points) on 4 vCPUs (AMD EPYC).", "r²SCAN single point with band energies, 3 runs (5 atoms, 72 k-points): from 7 s (bands at 12 k-points) to 46 s (bands at 109 k-points) on 4 vCPUs, summing to 61 s.", "r²SCAN+SOC single point with band energies, 3 runs (5 atoms, 72 k-points): from 10 s (bands at 65 k-points) to 15 s (bands at 181 k-points) on 16 vCPUs (AMD EPYC), summing to 36 s.", "BoltzTraP2, band interpolation and Boltzmann transport (5 atoms, 7 bands, 301 irreducible k-points): 4 s on 4 vCPUs (AMD EPYC).", "BoltzTraP2, band interpolation and search for valleys (5 atoms, 7 bands, 301 irreducible k-points): 3 s on 4 vCPUs (AMD EPYC).", "Together these used 15 vCPU-minutes."]}}